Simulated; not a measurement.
{"formula": "Ag2ScAlTe4", "space_group": "I-4", "property": "orbital make-up of the electronic states", "method": {"name": "r²SCAN+rVV10, with Löwdin's projections of the states", "program": "our DFT code", "known_error": "In our tests on 61 crystals, our DFT code and VASP agreed within 0.05 eV on a centre and 1 point on a share nine times in ten, but another choice of orbitals often changes a share by 10 to 60% of itself, and typically moves a centre by 0.1 eV, or by 0.3 for an early metal's d and 0.7 for a metal's p."}, "notes": ["Our DFT code projects the states on free atoms' orbitals, made orthogonal by Löwdin's method, and our own script averages over energy, so counts and shares are approximate.", "A shell's centre is the mean energy of the middle 80% of its filled states, over all its element's atoms, and its marks are the means around their 10% and 90% points. Its count includes its share of the bonds, so a formally empty shell has one too.", "Energies are from the valence-band top, and states are counted down to −12 eV, or −17 for Sc 3d, Al 3p, Te 5s and Te 5p. A shell may have gaps between its marks, so its centre is a mean and needn't be a level. Weight in a distant band can pull a mark far out, and the centre too.", "The shares of the highest filled and the lowest empty state are means over any states that are degenerate with them. Those within 0.3 eV can differ, since a flatter band nearby can outweigh that state.", "The rest of the states lies in shells that aren't named, such as most elements' outer s, or in no orbital, as between the atoms. Most metals' empty p shells aren't projected on, so their neighbours' counts and shares take in part of that weight.", "The d shell of Sc is wide enough to take in part of the neighbours' states, so its weight in the filled states can be too high.", "These states are calculated without spin–orbit coupling, which would split Te 5p.", "The remaining notes are on the crystal's structure and ground state.", "r²SCAN+rVV10 puts Cu's and Ag's filled d levels too high, so such a compound's gap is typically 0.6 to 1.1 eV too narrow, and can close."], "structure": {"cell": {"a": 6.351, "c": 12.629}, "sites": [["Ag", "2a", 0, 0, 0], ["Ag", "2c", 0, 0.5, 0.25], ["Sc", "2b", 0, 0, 0.5], ["Al", "2d", 0, 0.5, 0.75], ["Te", "8g", 0.2386, 0.2623, 0.63]], "relaxed_in": "r²SCAN+rVV10", "starting_structure": "a calculated one from the Alexandria database"}, "values": {"filled_shells": {"Ag 4d": {"electrons_per_atom": 9.9, "centre_eV": -3.32, "lower_mark_eV": -3.9, "upper_mark_eV": -1.6}, "Sc 3d": {"electrons_per_atom": 1.6, "centre_eV": -1.46, "lower_mark_eV": null, "upper_mark_eV": -0.2}, "Al 3p": {"electrons_per_atom": 1.8, "centre_eV": null, "lower_mark_eV": null, "upper_mark_eV": -1.4}, "Te 5s": {"electrons_per_atom": 1.7, "centre_eV": -10.63, "lower_mark_eV": -11.1, "upper_mark_eV": -8.4}, "Te 5p": {"electrons_per_atom": 4.7, "centre_eV": -2.04, "lower_mark_eV": -4.1, "upper_mark_eV": -0.3}}, "shares_within_0.3_eV_of_the_valence_band_top_percent": {"Te 5p": 68, "Ag 4d": 16, "Sc 3d": 10, "Al 3p": 1, "Te 5s": 1, "the rest": 3}, "shares_within_0.3_eV_of_the_conduction_band_bottom_percent": {"Sc 3d": 73, "Te 5p": 6, "Al 3p": 1, "Te 5s": 1, "Ag 4d": 1, "the rest": 18}, "shares_of_the_highest_filled_state_percent": {"Te 5p": 76, "Ag 4d": 17, "Sc 3d": 2, "Al 3p": 1, "Te 5s": 1, "the rest": 3}, "shares_of_the_lowest_empty_state_percent": {"Sc 3d": 72, "Te 5p": 5, "Ag 4d": 1, "the rest": 21}}, "ground_state": {"method": "r²SCAN+rVV10", "program": "our DFT code", "energy_above_hull_meV_per_atom": 100, "magnetic_order": "none"}, "notes_on_the_results": {"notes": ["Part of Al 3p lies far down, among the s bands, which pull its lower mark down to −10.6 eV, and can pull its centre too, which comes out at −4.71 eV, so neither is given as a value.", "Part of Sc 3d lies far down, among the s bands, which pull its lower mark down to −5.8 eV, so that isn't given as a value."]}, "run_times": {"this_property": ["Our DFT code, r²SCAN+rVV10 single point with density of states (8 atoms, 5×5×5 k-mesh, 10×10×10 k-mesh for the density of states): 31 s on 16 vCPUs (AMD EPYC)."]}}